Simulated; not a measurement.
{"formula": "RbEuCl3", "space_group": "R3c", "property": "band gap", "method": {"name": "HSE06, without phonons or spin–orbit coupling", "program": "our DFT code", "known_error": "In our tests on three rock-salt chalcogenides of divalent europium, HSE06's gap was 1 to 1.5 eV narrower than the measured one, and we have no test on its other compounds."}, "notes": ["With divalent europium this gap depends on the code: VASP's is usually about 0.3 eV narrower than our DFT code's.", "HSE06 with spin–orbit coupling isn't set up here for magnets.", "The remaining notes are on the crystal's structure and ground state.", "r²SCAN can make the volume of a compound of divalent Eu 5% too small.", "r²SCAN puts europium's filled 4f states too high, so the real gap may be much wider than r²SCAN's.", "r²SCAN+rVV10 can choose the wrong magnetic order, or give one to a crystal that really has none."], "caution": "The crystal's structure or ground state is in some doubt; see the notes after the results.", "values": {"band_gap_eV": 3.06, "gap_type": "direct", "valence_top_at": "Γ", "conduction_bottom_at": "Γ", "least_direct_gap_eV": 3.06, "band_gap_with_spin_orbit_eV": null}, "structure": {"cell": {"a": 7.804, "c": 18.766}, "sites": [["Rb", "6a", 0, 0, 0], ["Eu", "6a", 0, 0, 0.2323], ["Cl", "18b", 0.0855, 0.3473, 0.3072]], "relaxed_in": "r²SCAN+rVV10", "starting_structure": "a calculated one from the Open Quantum Materials Database"}, "ground_state": {"method": "r²SCAN+rVV10", "program": "our DFT code", "energy_above_hull_meV_per_atom": 53, "band_gap_eV": 1.01, "magnetic_order": "ferromagnetic"}, "notes_on_the_results": {"notes": ["Both edges belong to the majority spin.", "The remaining notes are on the crystal's structure and ground state.", "Another structure of this formula, one built by analogy with a form of RbSrCl₃, in space group Pnma, lies 15 meV per atom below the crystal."]}, "run_times": {"this_property": ["Our DFT code, HSE06 single point (10 atoms, 3×3×3 k-mesh, spin-polarised): 64 s on 16 vCPUs (AMD EPYC)."]}}